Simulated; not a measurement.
{"formula": "Na3NdSm2S6", "space_group": "C2/m", "property": "relaxed structure and formation energy", "method": {"name": "r²SCAN", "program": "our DFT code", "known_error": "On compounds of trivalent lanthanides with 4f in the core in our tests, it missed measured volumes by 1.5% and five formation enthalpies by 0.1 eV per atom on average. Its competing phases and elements may have used any of our builds. Put on one zero, their energies agreed within 0.13 meV per atom in nine of ten, but about one magnetic run in fifty ended in another state."}, "notes": ["A learned potential took the relaxation's first steps, and DFT finished it. No distortion of lower symmetry was looked for, except any that an order of spins or orbitals brings, so the crystal may be unstable against one.", "The hull is built from a list of measured and predicted phases of these elements, in the same method. Most of those were relaxed by a learned potential and then loosely by DFT, which in a few left the potential's cell as it was.", "A label such as Na1 counts that element's sites, in the structure's order.", "The formation energy is relative to bcc Na, double hcp Nd, rhombohedral Sm and orthorhombic S₈.", "Our list of phases has no other structure of this formula, so none was compared.", "Nd and Sm are calculated as trivalent, with their 4f electrons held in the core, so those moments and levels are left out. Their PAW files are pslibrary's, regenerated with an added f projector that was set by agreement with VASP.", "Holding 4f in the core leaves false steps in formation energy from one lanthanide to the next. The energy above the hull mostly cancels these steps. A frozen 4f shell overstates the lanthanides' contraction. In our r²SCAN tests against measured cells, insulators' volumes were typically 2% too large with Pr or Nd and 1 to 2% too small with Dy to Tm, against 0.5% too large with Y, La or Lu. Sm's empty 4f level may really lie below the conduction band, and narrow the gap.", "The gap in r²SCAN is usually too narrow, unless a real 4f level lies inside it."], "structure": {"cell": {"a": 7.073, "b": 12.25, "c": 7.046, "beta": 109.55}, "sites": [["Na", "2a", 0, 0, 0], ["Na", "4g", 0, 0.3333, 0], ["Nd", "2d", 0, 0.5, 0.5], ["Sm", "4h", 0, 0.1667, 0.5], ["S", "4i", 0.2412, 0, 0.7339], ["S", "8j", 0.2462, 0.3316, 0.7334]], "relaxed_in": "r²SCAN", "before_relaxation": {"source": "a calculated one from the Alexandria database", "space_group": "C2/m", "cell": {"a": 7.097, "b": 12.289, "c": 7.095, "beta": 109.47}, "sites": [["Na", "2a", 0, 0, 0], ["Na", "4g", 0, 0.3331, 0], ["Nd", "2d", 0, 0.5, 0.5], ["Sm", "4h", 0, 0.1667, 0.5], ["S", "4i", 0.241, 0, 0.7321], ["S", "8j", 0.2454, 0.3318, 0.7316]]}}, "values": {"formation_energy_eV_per_atom": -2.1, "energy_above_hull_meV_per_atom": 1, "band_gap_eV": 2.56, "gap_is_direct": false, "least_direct_gap_eV": 2.84, "density_g_per_cm3": 4.08, "volume_Å3_per_atom": 23.97, "magnetic_order_without_4f_moments": "none", "dimensions_of_bonding": 3, "is_polar": false, "nearest_neighbours_Å": {"Sm–S": 2.81, "Nd–S": 2.84, "Na–S": 2.93}, "neighbours": {"Na1": "6 S (2 at 2.93 and 4 at 2.96 Å) [NaS₆ octahedron]", "Na2": "6 S (2 at 2.93 and 4 at 2.96 Å) [NaS₆ octahedron]", "Nd": "6 S at 2.84 Å [NdS₆ octahedron, angles 87 to 93°]", "Sm": "6 S at 2.81 Å [SmS₆ octahedron]", "S1": "2 Sm at 2.81 Å, 1 Nd at 2.84 Å and 3 Na (1 at 2.93 and 2 at 2.96 Å)", "S2": "2 Sm at 2.81 Å, 1 Nd at 2.84 Å and 3 Na (1 at 2.93 and 2 at 2.96 Å)"}, "lowest_mixture_of_other_formulas": [{"formula": "NaSmS2", "space_group": "R-3m", "share_of_atoms": 0.667, "formation_energy_eV_per_atom": -2.111, "structure_is_from": "the Materials Project"}, {"formula": "NaNdS2", "space_group": "R-3m", "share_of_atoms": 0.333, "formation_energy_eV_per_atom": -2.081, "structure_is_from": "the Materials Project"}], "energy_above_that_mixture_meV_per_atom": 1}, "notes_on_the_results": {"notes": ["Through its 6 S, each Na shares edges with 6 Na, 2 Nd and 4 Sm, and corners with 2 Nd and 4 Sm. Through its 6 S, Nd shares edges with 6 Na and 6 Sm, and corners with 6 Na. Through its 6 S, Sm shares edges with 6 Na, 3 Nd and 3 Sm, and corners with 6 Na.", "No moments survive from a start with parallel spins.", "The band gap is indirect, from Γ to the zone-boundary point k = (0, 1, 0). The least direct gap lies at the zone-boundary point k = (0.5, 0.5, −0.5). Here k is in the reciprocal axes of the conventional cell."]}, "run_times": {"relaxation_and_ground_state": ["The learned potential PET-OMat, first guess at the structure, which DFT may not use (12 atoms): 8 s on 4 vCPUs (AMD EPYC).", "Our DFT code, r²SCAN single point, 2 runs (12 atoms): 19 s (36 k-points, spin-polarised) and 23 s (135 k-points) on 4 vCPUs (Intel Xeon).", "Our DFT code, r²SCAN relaxation (12 atoms, 36 k-points, 6 steps): 22 s on 4 vCPUs (Intel Xeon).", "Our DFT code, r²SCAN single point with band energies (12 atoms, 36 k-points, bands at 65 k-points): 9 s on 16 vCPUs (Intel Xeon).", "Our DFT code, r²SCAN single point with band energies, 2 runs (12 atoms, 36 k-points): 14 s (bands at 15 k-points) and 15 s (bands at 18 k-points) on 4 vCPUs (Intel Xeon).", "Together these used 9.1 vCPU-minutes."]}}